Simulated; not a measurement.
{"material": "amorphous Ho₀.₅Sr₀.₅O₁.₀₇N₀.₁₂ on GaN", "family": "amorphous insulators on GaN and silicon carbide", "design": {"channel": "GaN", "host": "Sr", "guest": "Ho", "share": 0.5, "nitrogen": 0.1}, "what": "one cell of amorphous Ho₀.₅Sr₀.₅O₁.₀₇N₀.₁₂", "formula": "Ho23Sr23N5O50", "method": "Quenched from the melt with the learned potential PET-MAD, which also gave the vibrations, and relaxed with its cell in r²SCAN (our DFT code). The gap with vibrations is from one snapshot, so its difference from the gap at rest is noisy. A gap is at Γ. It passes over one filled level for every 20 anions, and up to as many empty ones that are spread over fewer than ten atoms. The optical permittivity is from r²SCAN in VASP.", "check_against_measurements": {"summary": "Barriers for holes were compared with 18 photoemission values from three groups, mostly of simple oxides on GaN. A change of insulator within one group's values was 0.63 eV off, against 1.03 eV for predicting no change, but among the metal oxides alone it was hardly better than predicting no change. Barriers for electrons failed the same check (1.6 eV off, no better than no change), and oxynitrides, the interface's own dipole and the other properties are unchecked.", "properties": {"barrier for holes": {"bar": "missed, with an error in a change of 0.63 eV, where 0.5 was allowed and predicting no change gives 1.03", "least_change_taken_as_resolved": "0.65 eV"}}, "failed": {"barrier for electrons": "an error in a change of 1.63 eV, against a bar of 0.50 and 1.60 for predicting no change"}}, "known_limit": "Against 12 measured cases on GaN and SiC, ten of this method's conduction edges were within about 0.8 eV, as often high as low. MgO's was about 3 eV too low, and that of an oxide of Al and Ti 1.5 eV too high. So a change in the barrier for electrons between insulators was no better than predicting none. Where our DFT code holds a lanthanide's 4f shell in the core, it uses pslibrary's PAW files with an added f projector. That projector was set by agreement with VASP, so a repeat in VASP isn't wholly independent.", "caveats": ["The learned potential treated Ho as Y. DFT has Ho with its 4f shell in the core, so the edges leave out any 4f levels.", "By our own rule, a cell is partly crystallised if its cations' strongest Bragg peak is over half a perfect crystal's. Glassy ones have 0.15 to 0.4 of it, and some lie between.", "The hybrid's gaps of these glasses can miss those of real films by about 2 eV either way. Silica's is 9.9 eV against a measured 8.9 (Afanas'ev and Stesmans, 2000), and MgO's barriers on GaN are 2.3 eV for holes and 0.1 for electrons, against a measured 1.2 and 2.8 (Supardan and colleagues, 2019)."], "quench_ps": 14.1, "partly_crystallised": false, "density_g_cm3": 6.037, "optical_permittivity_zz": 3.556, "gap_ev": {"r2scan": 2.022, "hse06": 2.805, "dielectric_dependent_pbe0": 3.754, "dielectric_dependent_pbe0_with_vibrations": 3.824}, "cations": {"Ho": {"anions_around": 5.304, "median_bond_angstrom": 2.244}, "Sr": {"anions_around": 5.435, "median_bond_angstrom": 2.529}}, "largest_force_left_ev_angstrom": 0.031, "structure_from_learned_potential": {"lattice_angstrom": [[12.355, 0.0, 0.0], [0.0, 12.355, 0.0], [0.0, 0.0, 12.355]], "sites_fractional": [["O", 0.0823, 0.4297, 0.3173], ["O", 0.2394, 0.0854, 0.9613], ["Sr", 0.649, 0.6079, 0.9168], ["O", 0.0313, 0.7067, 0.3668], ["Ho", 0.9891, 0.5978, 0.2473], ["Sr", 0.3899, 0.4318, 0.7664], ["N", 0.0243, 0.5707, 0.629], ["Ho", 0.3797, 0.9261, 0.1379], ["O", 0.1785, 0.2664, 0.0953], ["O", 0.8882, 0.3677, 0.6773], ["Ho", 0.2345, 0.5059, 0.2829], ["O", 0.3512, 0.2054, 0.7706], ["Sr", 0.9303, 0.8781, 0.3017], ["Sr", 0.1071, 0.7746, 0.0705], ["O", 0.2379, 0.4028, 0.6346], ["Ho", 0.0253, 0.7466, 0.5438], ["Ho", 0.8853, 0.8618, 0.7725], ["Ho", 0.1849, 0.0856, 0.1431], ["O", 0.653, 0.2447, 0.7553], ["Ho", 0.3875, 0.0447, 0.8529], ["Sr", 0.0061, 0.2928, 0.1971], ["Sr", 0.9569, 0.1705, 0.682], ["Sr", 0.2161, 0.798, 0.3539], ["Ho", 0.2175, 0.2679, 0.9186], ["O", 0.6102, 0.7609, 0.54], ["O", 0.8136, 0.9469, 0.1507], ["O", 0.3524, 0.3788, 0.2901], ["O", 0.9833, 0.8681, 0.9338], ["O", 0.8528, 0.5254, 0.3308], ["N", 0.7288, 0.5463, 0.5812], ["Sr", 0.4965, 0.8925, 0.6354], ["N", 0.5961, 0.5697, 0.3289], ["O", 0.3753, 0.3572, 0.9586], ["Ho", 0.2694, 0.5759, 0.5788], ["N", 0.5542, 0.0134, 0.7922], ["O", 0.8232, 0.6962, 0.8428], ["O", 0.3118, 0.614, 0.7556], ["O", 0.0924, 0.8992, 0.4585], ["O", 0.1328, 0.0596, 0.643], ["O", 0.6258, 0.051, 0.2455], ["Sr", 0.7147, 0.1519, 0.4011], ["Ho", 0.8382, 0.8198, 0.0248], ["Ho", 0.7323, 0.6358, 0.4203], ["Ho", 0.7476, 0.9083, 0.5283], ["O", 0.7602, 0.9305, 0.9005], ["O", 0.8082, 0.2458, 0.2286], ["O", 0.6041, 0.0206, 0.5155], ["Sr", 0.5932, 0.335, 0.9273], ["O", 0.215, 0.7598, 0.9226], ["Ho", 0.5801, 0.623, 0.6534], ["Sr", 0.0307, 0.0775, 0.4554], ["O", 0.0524, 0.8414, 0.7061], ["O", 0.2081, 0.8995, 0.1731], ["Sr", 0.466, 0.7184, 0.4125], ["Sr", 0.1215, 0.6714, 0.7852], ["O", 0.4335, 0.909, 0.9717], ["O", 0.9297, 0.729, 0.1483], ["O", 0.1038, 0.2418, 0.7832], ["Sr", 0.5185, 0.1703, 0.6291], ["Ho", 0.8567, 0.6034, 0.6893], ["O", 0.3467, 0.1729, 0.5076], ["O", 0.5503, 0.7501, 0.7871], ["O", 0.6429, 0.4774, 0.0575], ["Ho", 0.7092, 0.0899, 0.8208], ["O", 0.3216, 0.9152, 0.7512], ["O", 0.4824, 0.8309, 0.2454], ["Sr", 0.4424, 0.0381, 0.386], ["O", 0.4379, 0.6372, 0.9789], ["Ho", 0.2168, 0.9093, 0.5975], ["Sr", 0.9621, 0.4284, 0.4818], ["O", 0.6287, 0.2971, 0.5118], ["Sr", 0.2699, 0.5364, 0.9942], ["O", 0.16, 0.598, 0.1542], ["O", 0.5973, 0.4784, 0.7736], ["Sr", 0.4977, 0.4278, 0.4293], ["Sr", 0.5372, 0.6346, 0.1443], ["O", 0.356, 0.8893, 0.4818], ["N", 0.3466, 0.0904, 0.2094], ["Ho", 0.7092, 0.3754, 0.6517], ["O", 0.1515, 0.4499, 0.8706], ["Sr", 0.1358, 0.9531, 0.8483], ["O", 0.2945, 0.6144, 0.3982], ["O", 0.7534, 0.8121, 0.363], ["O", 0.6595, 0.7812, 0.0649], ["O", 0.6851, 0.1705, 0.9846], ["O", 0.8251, 0.0128, 0.6924], ["Ho", 0.3736, 0.7466, 0.858], ["Ho", 0.0753, 0.4087, 0.7194], ["Sr", 0.7197, 0.4303, 0.2241], ["Ho", 0.2268, 0.2101, 0.6387], ["O", 0.4464, 0.5524, 0.5696], ["Ho", 0.659, 0.8769, 0.229], ["Sr", 0.3904, 0.2706, 0.1367], ["O", 0.1989, 0.7333, 0.5797], ["O", 0.0697, 0.2602, 0.5348], ["O", 0.8493, 0.0156, 0.4338], ["Sr", 0.2252, 0.2492, 0.3737], ["Ho", 0.7469, 0.1129, 0.1325], ["O", 0.0821, 0.1405, 0.2781], ["Ho", 0.5955, 0.8728, 0.907], ["O", 0.8539, 0.7707, 0.6085]]}, "structure_after_r2scan": {"lattice_angstrom": [[12.184, 0.387, 0.264], [0.387, 12.192, -0.115], [0.264, -0.115, 12.386]], "sites_fractional": [["O", 0.1056, 0.4275, 0.3231], ["O", 0.2265, 0.0842, 0.9583], ["Sr", 0.6518, 0.6022, 0.9043], ["O", 0.0143, 0.7022, 0.3754], ["Ho", 0.0031, 0.5954, 0.2454], ["Sr", 0.3734, 0.4347, 0.7711], ["N", 0.0282, 0.5882, 0.6409], ["Ho", 0.3759, 0.923, 0.1362], ["O", 0.1328, 0.2643, 0.0875], ["O", 0.8789, 0.4189, 0.7184], ["Ho", 0.2547, 0.4929, 0.2767], ["O", 0.3426, 0.1995, 0.7676], ["Sr", 0.9306, 0.8784, 0.2992], ["Sr", 0.1086, 0.7875, 0.067], ["O", 0.237, 0.408, 0.6342], ["Ho", 0.0187, 0.7589, 0.5479], ["Ho", 0.8845, 0.875, 0.7791], ["Ho", 0.1781, 0.0925, 0.142], ["O", 0.6831, 0.2453, 0.758], ["Ho", 0.3747, 0.0375, 0.8513], ["Sr", 0.9907, 0.2972, 0.2231], ["Sr", 0.9307, 0.2202, 0.7075], ["Sr", 0.212, 0.7872, 0.3517], ["Ho", 0.2114, 0.2719, 0.9268], ["O", 0.6046, 0.7548, 0.5281], ["O", 0.8117, 0.9311, 0.1493], ["O", 0.3795, 0.3595, 0.2749], ["O", 0.9884, 0.8531, 0.9232], ["O", 0.8684, 0.5027, 0.3121], ["N", 0.7382, 0.5491, 0.5723], ["Sr", 0.4899, 0.8917, 0.6344], ["N", 0.6058, 0.561, 0.3164], ["O", 0.3756, 0.3415, 0.9685], ["Ho", 0.2723, 0.5766, 0.5735], ["N", 0.5573, 0.0124, 0.7918], ["O", 0.8166, 0.7078, 0.8497], ["O", 0.324, 0.6275, 0.7364], ["O", 0.0896, 0.9028, 0.4579], ["O", 0.1365, 0.0704, 0.6355], ["O", 0.6187, 0.0435, 0.2422], ["Sr", 0.7108, 0.1434, 0.3988], ["Ho", 0.8403, 0.8005, 0.0165], ["Ho", 0.738, 0.6197, 0.4057], ["Ho", 0.7332, 0.8841, 0.5094], ["O", 0.7541, 0.9361, 0.9218], ["O", 0.7957, 0.2251, 0.2257], ["O", 0.598, 0.0137, 0.5131], ["Sr", 0.5823, 0.3465, 0.9211], ["O", 0.2279, 0.7144, 0.9409], ["Ho", 0.5739, 0.6212, 0.6422], ["Sr", 0.0212, 0.0848, 0.4723], ["O", 0.05, 0.8628, 0.6985], ["O", 0.2052, 0.9048, 0.1753], ["Sr", 0.4647, 0.7096, 0.4072], ["Sr", 0.1258, 0.7019, 0.7864], ["O", 0.4298, 0.9001, 0.9666], ["O", 0.9384, 0.7175, 0.1411], ["O", 0.096, 0.2503, 0.7944], ["Sr", 0.526, 0.1696, 0.6363], ["Ho", 0.8544, 0.6063, 0.6951], ["O", 0.3514, 0.1749, 0.5074], ["O", 0.5533, 0.7471, 0.779], ["O", 0.6488, 0.4748, 0.0455], ["Ho", 0.7039, 0.0953, 0.8468], ["O", 0.3126, 0.9096, 0.7524], ["O", 0.479, 0.8282, 0.2426], ["Sr", 0.4422, 0.0267, 0.3848], ["O", 0.4509, 0.6198, 0.9637], ["Ho", 0.213, 0.9087, 0.5961], ["Sr", 0.9799, 0.4504, 0.4837], ["O", 0.6357, 0.2937, 0.5203], ["Sr", 0.2753, 0.5364, 0.0043], ["O", 0.1756, 0.6087, 0.1716], ["O", 0.5878, 0.4765, 0.7589], ["Sr", 0.5074, 0.4176, 0.419], ["Sr", 0.5357, 0.6298, 0.137], ["O", 0.3566, 0.8845, 0.4817], ["N", 0.3423, 0.0921, 0.2033], ["Ho", 0.7092, 0.3855, 0.6518], ["O", 0.1757, 0.4522, 0.866], ["Sr", 0.0886, 0.0206, 0.8253], ["O", 0.3006, 0.6004, 0.3934], ["O", 0.7518, 0.7989, 0.3521], ["O", 0.659, 0.7703, 0.0604], ["O", 0.6433, 0.1743, 0.0052], ["O", 0.8764, 0.0535, 0.7775], ["Ho", 0.3775, 0.7411, 0.8585], ["Ho", 0.0781, 0.4261, 0.7289], ["Sr", 0.7286, 0.4225, 0.2046], ["Ho", 0.2239, 0.2178, 0.6362], ["O", 0.4517, 0.5514, 0.5521], ["Ho", 0.6581, 0.8638, 0.2198], ["Sr", 0.4453, 0.2369, 0.1269], ["O", 0.1953, 0.7351, 0.565], ["O", 0.0535, 0.2814, 0.5574], ["O", 0.844, 0.003, 0.4419], ["Sr", 0.2428, 0.2392, 0.3588], ["Ho", 0.7389, 0.097, 0.1278], ["O", 0.084, 0.144, 0.2926], ["Ho", 0.598, 0.8681, 0.8988], ["O", 0.8446, 0.7909, 0.6201]]}, "run_times": ["r²SCAN and HSE06 on the channel's crystal in our DFT code (4 atoms): 11 s on 16 vCPUs (Intel Xeon).", "melt, quench and vibrations of the glass with PET-MAD, 6 runs (101 atoms): 872 to 2,084 s each on 4 vCPUs (AMD EPYC, Intel Xeon).", "r²SCAN relaxation of the glass in our DFT code, 6 runs (101 atoms): 338 to 835 s each on 16 vCPUs (AMD EPYC, Intel Xeon).", "levels of the glass in our DFT code, once with HSE06 and twice with dielectric-dependent PBE0, 6 runs (101 atoms): 311 to 2,455 s each on 16 vCPUs (AMD EPYC, Intel Xeon).", "melt and quench of the insulator on the channel with PET-MAD, 10 runs (282 atoms): 1,030 to 6,044 s each on 16 vCPUs (AMD EPYC, Intel Xeon).", "r²SCAN relaxation of the stack in our DFT code, 10 runs (372 atoms): 423 to 3,792 s each on 16 vCPUs (AMD EPYC, Intel Xeon)."]}